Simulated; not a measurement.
{"compound": "Zr(C9H19O4Si2)2(OSiMe3)2", "formula": "C24H56O10Si6Zr", "g_per_mol": 764.4, "ligands_with_charges_guessed_from_their_bond_lengths": {"C9H19O4Si2": "C[Si](C)(C)OC(=O)C=C([O-])O[Si](C)(C)C, bound by 2 O", "OSiMe3": "C[Si](C)(C)[O-], bound by 1 O"}, "crystal": "The start is a measured structure (at 104 K, Pothiraja et al., 2009, doi:10.1039/b810528f; COD 7000244). As it's used here, it's in C2/c and is made of molecules, with 2 C24H56O10Si6Zr in a primitive cell.", "method": "Plane-wave PAW DFT in VASP 6.6.1, at 520 eV, without spin–orbit coupling. rev-vdW-DF2 relaxed the crystal, with its cell and in its starting symmetry unless a mode at Γ proved clearly unstable, and the free molecule. r²SCAN-D4, r²SCAN+rVV10 and, in all but the dearest crystals, PBE0-D4 are single points on those structures. The compound is taken to stay this crystal and to evaporate whole: melting, other crystal forms, the loss of a ligand and decomposition weren't calculated, so a value doesn't show that it can be sublimed. Each molecule is in a cube that keeps it over 9 Å from its images, with a dipole correction. The crystal's k-mesh is 2×2×1 for its energies, in a primitive cell of 11.9×11.9×18.8 Å, and repeats over at least 10.5 Å for its relaxation. PBE0's exact exchange is cut off at 7 Å in both phases. No larger or smaller molecule was tried in the vapour. Every method shares rev-vdW-DF2's harmonic vibrations. The crystal has no thermal expansion or disorder, which overstates the entropy of sublimation and the pressure. The gas is ideal, with one conformer and any mirror image. Above its melting point the real pressure is the liquid's, which is lower. The vibrations come from finite differences, of 0.007 Å in the gas and 0.015 Å in the crystal, in a cell of 194 atoms at one k-point, with Phonopy and no dipole–dipole correction. Imaginary modes count as real, and none as under 8 cm⁻¹. By our own approximation, each group that can turn has a weak further spring, so that its entropy tends to a free rotor's and doesn't grow without limit.", "known_errors": ["In a check against measurements, rev-vdW-DF2 met our marks for enthalpies and temperatures, but missed our mark for changes between like compounds. They're mostly halides, carbonyls, cyclopentadienyls and β-diketonates, with no amide or alkoxide. Some vibrations, single points and gases' shapes were redone after its first scores.", "On 69 measured crystals the enthalpy's mean error was 13% in rev-vdW-DF2, 13% in r²SCAN-D4, 19% in r²SCAN+rVV10 and 11% in PBE0-D4, with biases of +8%, +3%, +17% and +3%. Part of that is the measurements', as two of one compound differ by 13% on average, in the 39 that have several. In rev-vdW-DF2 the change between 92 like pairs was off by 14 kJ/mol (81% of its mean size), with the right sign in 40 of the 53 changes of 10 kJ/mol or more.", "On 29, the kelvins at which a measured pressure is reached were off by 8%, 12%, 8% and 12%, in that order of methods, and the pressures by a mean 1.0, 1.6, 1.0 and 1.7 powers of ten. For the 16 metal-organics, hypothetical packings included, log10 of the calculated pressure over the measured one averaged +1.2, +1.9, +0.1 and +2.4, and 9 M(acac)3's entropies of sublimation were 12 to 20% too high, which r²SCAN+rVV10's high enthalpies offset.", "Hypothetical packings were off by 24% in 25 enthalpies and 15% in 6 temperatures, in rev-vdW-DF2. The worst temperature, ZrBr4's, was off by -44%.", "A second DFT program, our DFT code, repeated 44 early crystals' static energies on the same structures. It differed by a mean 1.5% in r²SCAN+rVV10, but was always lower in rev-vdW-DF2: by 4 to 7% for compounds with carbon, and by up to 18% for halides.", "In small crystals, 680 eV (six tested) or finer grids (five) moved the static energies by 0.6% at most. Another 3 Å on the least vacuum and the mesh's least repeat (eleven) moved them by up to 0.3%, or 2% in SbI3. A larger cell for the vibrations moved six crystals' entropies by up to 1.6%, and their lowest optical modes by up to 7%, but in 39 whose first cell had forces of over 0.04 eV/Å it moved the entropy by up to 6%, and in 17 of those a low mode by 10 to 58%. ", "For a random 30 early molecules of over 35 atoms, a longer search of the gas's shapes, from another seed, gained at most 0.6 kJ/mol (0.3% of the static energy). "], "spin": {"net_unpaired_electrons": "0", "about": "No other spin of the crystal's own molecule was calculated."}, "sublimation": [{"change": "Zr(C9H19O4Si2)2(OSiMe3)2, crystal → Zr(C9H19O4Si2)2(OSiMe3)2, gas", "static_energy_kJ_per_mol": {"rev-vdW-DF2": 164.9, "r²SCAN-D4": 145.6, "r²SCAN+rVV10": 161.5, "PBE0-D4": 156.5, "range": "19.3 kJ/mol, 12% of their mean size"}, "enthalpy_at_298_K_kJ_per_mol": {"rev-vdW-DF2": 160.6, "r²SCAN-D4": 141.3, "r²SCAN+rVV10": 157.1, "PBE0-D4": 152.2, "range": "19.3 kJ/mol, 13% of their mean size"}, "entropy_at_298_K_and_1_bar_J_per_mol_K": 338, "zero_point_change_kJ_per_mol": -6.9}], "vapour_pressure_over_the_crystal": {"°C": [25, 75, 125, 175], "log10_Pa": {"r²SCAN-D4": [-2.1, 1.5, 4.1, 6.2], "r²SCAN+rVV10": [-4.9, -0.9, 2.0, 4.3], "PBE0-D4": [-4.0, -0.2, 2.7, 4.9]}, "K_at_which_it_is_133_Pa_(1_Torr)": {"rev-vdW-DF2": 409, "r²SCAN-D4": 359, "r²SCAN+rVV10": 400, "PBE0-D4": 387, "range": "50 K, 13% of their mean size"}}, "parts_of_the_first_static_energy_kJ_per_mol": {"parting_the_rigid_molecules_in_rev-vdW-DF2": 183.0, "their_relaxing_in_the_gas_in_rev-vdW-DF2": -18.1, "the_D4_term_of_r²SCAN-D4": 118.8, "the_D4_term_of_PBE0-D4": 193.4}, "in_rev-vdW-DF2": {"mean_bonds_Å": {"measured": {"Zr–O": 2.082}, "relaxed_crystal": {"Zr–O": 2.103}, "gas": {"Zr–O": 2.101}}, "crystal": {"density_g_per_cm3": 1.25, "short_contacts_between_molecules_Å": {"O···H": 2.41, "H···H": 2.22, "C···H": 2.82}, "lowest_optical_modes_at_Γ_cm-1": "21 23 25 28 30 31 32 34 36 37 46 48", "space_group": "C2/c", "hall_symbol": "-C 2yc", "cell_Å_and_degrees": [21.086, 11.182, 18.818, 90.0, 113.72, 90.0], "fractional_sites": "Zr 0.0000 0.2035 0.2500; Si 0.7401 0.7022 0.2832; Si 0.8869 0.8961 0.0420; Si 0.0689 0.4297 0.3981; O 0.6863 0.5940 0.2231; O 0.9756 0.8967 0.0919; O 0.0953 0.1676 0.2415; O 0.9727 0.0524 0.1662; O 0.0439 0.3180 0.3353; C 0.6192 0.5859 0.2104; C 0.0087 0.9837 0.1426; C 0.0806 0.9926 0.1639; C 0.7078 0.8539 0.2444; C 0.7445 0.6768 0.3832; C 0.8244 0.6690 0.2768; C 0.8445 0.8521 0.1084; C 0.3732 0.2791 0.9662; C 0.3597 0.5467 0.9967; C 0.0126 0.5634 0.3548; C 0.0602 0.3817 0.4895; C 0.1615 0.4692 0.4192; H 0.6058 0.4299 0.1396; H 0.7018 0.8626 0.1836; H 0.7452 0.9225 0.2783; H 0.6574 0.8723 0.2469; H 0.7840 0.7348 0.4254; H 0.7585 0.5833 0.4013; H 0.6942 0.6964 0.3855; H 0.8463 0.5841 0.3057; H 0.8626 0.7401 0.3046; H 0.8179 0.6628 0.2158; H 0.8639 0.7645 0.1352; H 0.7879 0.8444 0.0754; H 0.8544 0.9180 0.1551; H 0.3182 0.2780 0.9255; H 0.3869 0.1892 0.9916; H 0.4042 0.2986 0.9324; H 0.8510 0.1096 0.0367; H 0.3119 0.5394 0.9434; H 0.4008 0.5840 0.9809; H 0.0285 0.6089 0.3126; H 0.0142 0.6297 0.3988; H 0.9582 0.5357 0.3237; H 0.0058 0.3611 0.4776; H 0.0776 0.4521 0.5343; H 0.0909 0.3006 0.5140; H 0.1969 0.3942 0.4459; H 0.1788 0.5461 0.4593; H 0.1670 0.4941 0.3652"}, "gas": {"Zr(C9H19O4Si2)2(OSiMe3)2": {"search": "The learned potential OrbMol-v2 relaxed 40 shaken starts, with any groups turned, and no other isomer tried. DFT relaxed the shape that it has in the crystal's start, and the potential's lowest. The second ended lower, by 4.2 kJ/mol.", "ligand_atoms_at_bonding_distance": "Zr has 6 O", "dipole_D": 1.28, "symmetry_within_0.3_Å": {"symmetry_number": 1, "is_chiral": true}, "lowest_modes_cm-1": "15 19 21 24 26 27 29 31 32 37 39 41", "structure_Å": "Zr -0.051 0.497 0.520; Si -3.072 -2.296 3.101; Si 2.900 -2.849 -1.877; Si 3.125 3.498 -1.644; Si -2.900 -1.251 -3.135; Si -2.541 3.004 0.873; Si 2.388 0.217 3.116; O -1.642 -3.013 2.459; O 1.988 -3.284 -0.485; O 2.141 2.494 -2.643; O -1.567 -0.237 -3.535; O -1.124 -1.125 1.372; O 1.023 -1.263 -0.307; O 1.083 1.654 -0.857; O -1.135 0.166 -1.372; O -1.383 1.838 1.059; O 1.300 0.623 1.939; C -0.833 -2.363 1.611; C 1.070 -2.479 0.080; C 1.157 1.731 -2.145; C -0.800 0.339 -2.594; C 0.229 -3.068 1.044; C 0.301 1.091 -3.042; C -2.658 -0.789 4.125; C -4.234 -1.910 1.687; C -3.730 -3.680 4.170; C 1.718 -2.603 -3.304; C 3.960 -4.368 -2.119; C 3.951 -1.336 -1.568; C 4.205 4.339 -2.914; C 2.029 4.724 -0.753; C 4.143 2.471 -0.460; C -2.315 -2.706 -2.115; C -3.475 -1.796 -4.827; C -4.215 -0.251 -2.260; C -2.595 3.510 -0.936; C -4.201 2.305 1.406; C -2.084 4.476 1.944; C 1.482 -0.741 4.453; C 3.743 -0.850 2.370; C 3.125 1.795 3.819; H 0.359 -4.118 1.291; H 0.467 1.207 -4.110; H -1.866 -1.016 4.856; H -3.549 -0.462 4.688; H -2.319 0.046 3.495; H -5.219 -1.596 2.071; H -4.389 -2.797 1.051; H -3.836 -1.099 1.061; H -3.926 -4.584 3.575; H -4.672 -3.382 4.657; H -3.010 -3.944 4.960; H 1.059 -3.478 -3.426; H 2.277 -2.471 -4.244; H 1.094 -1.709 -3.157; H 3.341 -5.267 -2.261; H 4.611 -4.539 -1.248; H 4.605 -4.257 -3.006; H 4.583 -1.462 -0.675; H 3.324 -0.445 -1.423; H 4.616 -1.161 -2.431; H 4.793 3.602 -3.483; H 4.910 5.031 -2.428; H 3.601 4.917 -3.630; H 2.641 5.502 -0.269; H 1.426 4.230 0.024; H 1.345 5.226 -1.456; H 3.504 1.973 0.283; H 4.859 3.118 0.075; H 4.723 1.700 -0.992; H -2.016 -2.396 -1.104; H -1.454 -3.202 -2.590; H -3.121 -3.453 -2.025; H -3.765 -0.932 -5.444; H -4.347 -2.464 -4.747; H -2.679 -2.340 -5.359; H -3.870 0.069 -1.266; H -5.131 -0.851 -2.131; H -4.483 0.647 -2.839; H -1.613 3.891 -1.264; H -3.340 4.302 -1.116; H -2.849 2.651 -1.577; H -4.491 1.445 0.781; H -4.999 3.062 1.326; H -4.165 1.963 2.454; H -2.021 4.186 3.005; H -2.825 5.286 1.856; H -1.103 4.883 1.649; H 1.037 -1.661 4.038; H 0.670 -0.136 4.887; H 2.160 -1.034 5.271; H 3.326 -1.776 1.942; H 4.487 -1.136 3.131; H 4.270 -0.312 1.567; H 3.647 2.367 3.035; H 3.850 1.581 4.620; H 2.338 2.441 4.238"}}}, "doubts": ["Some of these results are doubtful; see the notes after them."], "notes_on_the_results": {"doubts": ["The relaxed volume is unusually far from the measured one."]}, "run_times": ["r²SCAN single point on a molecule, to choose its spin, in VASP (97 atoms): 115 s on 32 vCPUs (Intel Xeon).", "rev-vdW-DF2 relaxation of a crystal and its cell in VASP (194 atoms): 6,881 s on 16 vCPUs (Intel Xeon).", "rev-vdW-DF2 force constants of a crystal by finite differences in VASP, 6 runs (194 atoms): 4,103 to 5,676 s each on 16 vCPUs (AMD EPYC, Intel Xeon).", "phonons and free energies from the force constants, in Phonopy (194 atoms): 7 s on 4 vCPUs (AMD EPYC).", "single points on a crystal, up to r²SCAN+rVV10, in VASP (194 atoms): 2,063 s on 16 vCPUs (AMD EPYC).", "single points on a crystal, up to PBE0, in VASP (194 atoms): 8,015 s on 32 vCPUs (AMD EPYC).", "rev-vdW-DF2 single point on a molecule in its crystal's shape, in VASP (97 atoms): 177 s on 32 vCPUs (AMD EPYC).", "a search of a molecule's shapes, with the learned potential OrbMol-v2 (97 atoms): 397 s on 8 vCPUs (Intel Xeon).", "rev-vdW-DF2 relaxation of a molecule in VASP, 2 runs (97 atoms): 1,744 to 2,471 s each on 32 vCPUs (AMD EPYC).", "rev-vdW-DF2 force constants of a molecule by finite differences in VASP, 33 runs (97 atoms): 1,478 to 3,263 s each on 32 vCPUs (AMD EPYC, Intel Xeon).", "single points on a molecule, up to r²SCAN+rVV10, in VASP (97 atoms): 844 s on 32 vCPUs (AMD EPYC).", "single points on a molecule, up to PBE0, in VASP (97 atoms): 1,878 s on 32 vCPUs (AMD EPYC)."]}